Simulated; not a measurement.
{"formula": "Na2YVF8", "space_group": "Cmmm", "property": "effective masses", "method": {"name": "r²SCAN+U without spin–orbit coupling or phonons, as the bare bands' conductivity masses, averaged over each edge's carriers at 300 K", "program": "The DFT code and BoltzTraP2 26.3.1"}, "notes": ["A carrier's mass is the harmonic mean over directions.", "The distance to the next band is the least at one k-point, among the states within 0.1 eV of the edge.", "A density-of-states mass is that of one band with both spins which would hold as many carriers.", "The moments are held in their order, which a real crystal may have lost at 300 K. Another order, even of nearly the same energy, can halve or double a heavy mass.", "Values are capped at 50 mₑ. A heavier mass is only rough, and the interpolation's noise can make it far too light.", "These masses can depend strongly on the U, and with the same U two codes differed by a quarter in one of our tests. Real carriers in such a crystal may hop as small polarons, which are left out.", "Coordinates of k are in the reciprocal axes of the conventional cell.", "The remaining notes are on the crystal's structure and ground state.", "In our tests on five chlorides and bromides, the gap in r²SCAN with a U was up to 1.5 eV too narrow. We have tested no fluoride, whose gap may be several eV too narrow.", "r²SCAN+U can choose the wrong magnetic order, or give one to a crystal that really has none."], "caution": "Some of these results are doubtful; see the notes after them.", "values": {"electron_mass_mₑ": "over 50", "electron_masses_by_direction_mₑ": {"along a": "over 50", "along c": "over 50", "along b": "over 50"}, "electron_density_of_states_mass_mₑ": 27, "effective_density_of_conduction_states_at_300_K_per_cm3": 3.5e+21, "conduction_bottom_at": "zone-boundary point k = (0.5, 0.5, 0)", "distance_to_the_next_conduction_band_of_its_spin_eV": 1.94, "distance_to_the_conduction_bottom_of_the_other_spin_eV": 1.27, "hole_mass_mₑ": "over 50", "hole_masses_by_direction_mₑ": {"along a": 30, "along b": 44, "along c": "over 50"}, "hole_density_of_states_mass_mₑ": 14, "effective_density_of_valence_states_at_300_K_per_cm3": 1.3e+21, "valence_top_at": "zone-boundary point k = (0, 0, 0.5)", "distance_to_the_next_valence_band_of_its_spin_eV": 0.42, "distance_to_the_valence_top_of_the_other_spin_eV": "over 3"}, "structure": {"cell": {"a": 7.041, "b": 7.147, "c": 6.682}, "sites": [["Na", "4k", 0, 0, 0.2625], ["Y", "2b", 0.5, 0, 0], ["V", "2c", 0.5, 0, 0.5], ["F", "4g", 0.1994, 0, 0], ["F", "4h", 0.232, 0, 0.5], ["F", "8n", 0, 0.3194, 0.2721]], "relaxed_in": "r²SCAN+U (U = 1 eV on V)", "starting_structure": "a calculated one from the Alexandria database"}, "ground_state": {"method": "r²SCAN+U", "program": "dft", "energy_above_hull_meV_per_atom": 73, "magnetic_order": "ferromagnetic", "kind_of_order_is_decided_in_this_method": false}, "notes_on_the_results": {"notes": ["Electrons, whose edge lies at the zone-boundary point k = (0.5, 0.5, 0): 130 mₑ along a, 330 along c and 1300 along b, with a harmonic mean of 260. Their density-of-states mass, that of one band with both spins which would hold as many carriers as all their valleys do, is 27.0 mₑ. At the edge's own wavevector, the next band of its spin lies 2.03 eV higher. Among the states within 0.1 eV of the edge, that vertical distance falls to about 1.94 eV. The other spin's edge lies about 1.27 eV higher.", "Holes, whose edge lies at the zone-boundary point k = (0, 0, 0.5): 30.1 mₑ along a, 43.6 along b and 1900 along c, with a harmonic mean of 53. Their density-of-states mass, that of one band with both spins which would hold as many carriers as all their valleys do, is 14.1 mₑ. At the edge's own wavevector, the next band of its spin lies 0.53 eV lower. Among the states within 0.1 eV of the edge, that vertical distance falls to about 0.42 eV. The other spin's edge lies about 3.22 eV lower.", "The gap of these bands, 1.81 eV, is well under HSE06's, 3.67, but HSE06 can overstate the gaps of such compounds, so either may be the nearer.", "The remaining notes are on the crystal's structure and ground state.", "The magnetic order is undecided, since the lowest states are too close to rank with confidence."], "on_the_method": {"known_error": "We have no test on magnets or on bands as narrow as its electrons' and holes', whose masses depend strongly on the functional and the U, and whose real carriers often hop as small polarons."}}, "run_times": {"this_property": ["r²SCAN+U single point with band energies, 4 runs (12 atoms, 256 k-points, spin-polarised): from 6 s (bands at 62 k-points) to 45 s (bands at 320 k-points) on 16 vCPUs, summing to 89 s.", "BoltzTraP2, band interpolation and Boltzmann transport (12 atoms, 2 bands, 62 irreducible k-points): 3 s on 4 vCPUs (AMD EPYC).", "Together these used 24 vCPU-minutes."]}}